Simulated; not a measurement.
{"formula": "ErPt2Si2", "space_group": "P4/nmm", "property": "Bader charges", "method": {"name": "r²SCAN, with Bader's analysis of the density", "program": "our DFT code", "known_error": "In our tests on ten compounds of lanthanides with 4f in the core, our DFT code's charge on the lanthanide was 0.03 to 0.08 e higher than VASP's, and no other element's differed by more."}, "notes": ["Sites are numbered by element in the order of the structure's list, and are given only where an element's atoms differ by 0.05 e or more.", "A Bader charge is not an oxidation state: in a salt it's usually smaller, and in an alloy it also counts how the atoms share the space.", "Our own script averages the atoms' charges, and gives any maximum of the density on a bond between two like atoms of a non-metal or metalloid to those atoms.", "Electrons between the atoms, as in an electride, count as an atom's unless the density has a maximum there.", "The values leave out spin–orbit coupling.", "The remaining notes are on the crystal's structure and ground state.", "Er is calculated as trivalent, with its 4f electrons held in the core, so their moment and levels are left out. Its PAW file is pslibrary's, regenerated with an added f projector that was set by agreement with VASP.", "The ground state's values with spin–orbit coupling are our DFT code's without it, plus the changes that VASP finds in r²SCAN, since our DFT code can't add it with our PAW files that hold 4f electrons in the core."], "structure": {"origin_choice": 2, "cell": {"a": 4.136, "c": 9.886}, "sites": [["Er", "2c", 0.25, 0.25, 0.2516], ["Pt", "2a", 0.75, 0.25, 0], ["Pt", "2c", 0.25, 0.25, 0.6258], ["Si", "2b", 0.75, 0.25, 0.5], ["Si", "2c", 0.25, 0.25, 0.865]], "relaxed_in": "r²SCAN", "starting_structure": "a calculated one from the Materials Project"}, "values": {"mean_charges_e": {"Er": 1.75, "Pt": -1.91, "Si": 1.03}, "charges_of_unlike_sites_e": {"Pt1": -1.36, "Pt2": -2.46, "Si1": 1.14, "Si2": 0.92}, "mean_basin_volumes_Å3": {"Er": 15.2, "Pt": 23.5, "Si": 11.2}}, "ground_state": {"method": "r²SCAN", "program": "our DFT code", "energy_above_hull_meV_per_atom": 0, "magnetic_order_without_4f_moments": "none"}, "run_times": {"this_property": ["Our DFT code, r²SCAN single point with Bader charges (10 atoms, 576 k-points): 35 s on 4 vCPUs (AMD EPYC)."]}}